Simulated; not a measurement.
{"formula": "YAgSiS4", "space_group": "P2_1/m", "property": "effective masses", "method": {"name": "r²SCAN without spin–orbit coupling or phonons, as the bare bands' conductivity masses, averaged over each edge's carriers at 300 K", "program": "The DFT code and BoltzTraP2 26.3.1", "known_error": "In our tests against HSE06 with spin–orbit coupling, r²SCAN's mean masses were 8% off for the electrons of 12 semiconductors and 13% off for the holes of nine, which were mostly too light."}, "notes": ["A carrier's mass is the harmonic mean over directions.", "The distance to the next band is the least at one k-point, among the states within 0.1 eV of the edge.", "Coordinates of k are in the reciprocal axes of the conventional cell.", "The remaining notes are on the crystal's structure and ground state.", "r²SCAN puts Cu's and Ag's filled d levels too high, so such a compound's gap is typically 0.6 to 1.1 eV too narrow, and can close."], "values": {"electron_mass_mₑ": 0.71, "electron_masses_by_direction_mₑ": {"at 20° from [10−1]": 0.33, "along b": 0.94, "at 11° from [101]": 8.1}, "electron_density_of_states_mass_mₑ": 1.4, "effective_density_of_conduction_states_at_300_K_per_cm3": 4.3e+19, "conduction_bottom_at": "Γ", "distance_to_the_next_conduction_band_eV": 0.51, "hole_mass_mₑ": 1.2, "hole_masses_by_direction_mₑ": {"along b": 0.74, "at 4° from c": 1.1, "at 4° from the normal to the bc plane": 4.7}, "hole_density_of_states_mass_mₑ": 2.9, "effective_density_of_valence_states_at_300_K_per_cm3": 1.2e+20, "valence_top_at": "zone-boundary point k = (0.5, 0, 0)", "distance_to_the_next_valence_band_eV": 0.15}, "structure": {"cell": {"a": 6.409, "b": 6.636, "c": 7.487, "beta": 96.02}, "sites": [["Ag", "2e", 0.1518, 0.25, 0.0191], ["Y", "2e", 0.2245, 0.25, 0.5571], ["Si", "2e", 0.7217, 0.25, 0.6896], ["S", "2e", 0.49, 0.25, 0.8631], ["S", "2e", 0.6001, 0.25, 0.4172], ["S", "4f", 0.06, 0.5043, 0.2685]], "relaxed_in": "r²SCAN", "starting_structure": "a calculated one from the Alexandria database"}, "ground_state": {"method": "r²SCAN", "program": "dft", "energy_above_hull_meV_per_atom": 56, "magnetic_order": "none"}, "notes_on_the_results": {"notes": ["The valence band comes within 0.02 eV of its top at Γ too."]}, "run_times": {"this_property": ["r²SCAN single point with band energies, 6 runs (14 atoms, 36 k-points): from 8 s (bands at 53 k-points) to 20 s (bands at 320 k-points) on 16 vCPUs (AMD EPYC), summing to 88 s.", "r²SCAN single point with band energies (14 atoms, 36 k-points, bands at 1 k-point): 9 s on 4 vCPUs (AMD EPYC).", "BoltzTraP2, band interpolation and Boltzmann transport (14 atoms, 5 bands, 737 irreducible k-points): 24 s on 4 vCPUs (AMD EPYC).", "Together these used 26 vCPU-minutes."]}}